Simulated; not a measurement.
{"formula": "KSe3", "space_group": "C2", "property": "refractive index and optical absorption", "method": {"name": "r²SCAN+rVV10 by independent particles, moved to HSE06's gap, without excitons, local fields, phonons or spin–orbit coupling", "program": "dft", "known_error": "In our tests on 54 crystals with direct gaps over 1.2 eV, it missed the refractive index measured below the gap by 3% on average, while Abbe numbers were about a quarter too high, and absorption near the edge was often only half the measured."}, "notes": ["Local fields, which are strong in a molecule or a molecular ion, would lower the index most along its bonds, and can halve the birefringence.", "The onsets share the error of HSE06's gap. In our tests on 150 semiconductors to which it gave 1 to 4 eV, HSE06 missed the measured gap by 0.3 eV on average, and was up to about 1 eV too narrow in ionic ones.", "Coordinates of k are in the reciprocal axes of the conventional cell."], "caution": "The crystal's structure or ground state is in some doubt; see the notes after the results.", "structure": {"cell": {"a": 11.207, "b": 5.376, "c": 8.107, "beta": 95.52}, "sites": [["K", "4c", 0.0728, 0, 0.2547], ["Se", "4c", 0.1349, 0.5089, 0.7045], ["Se", "4c", 0.1113, 0.4958, -0.0078], ["Se", "4c", 0.1966, 0.91, 0.6355]], "relaxed_in": "r²SCAN+rVV10", "starting_structure": "a calculated one from the Materials Project"}, "values": {"refractive_index_at_long_wavelengths": 2.74, "electronic_permittivity": 7.5, "refractive_index_at_589_nm": 3.44, "refractive_index_at_589_nm_by_polarisation": {"nearly perpendicular to the bc plane": 2.33, "along b": 3.4, "at 10° from c": 4.36}, "birefringence_at_long_wavelengths": 0.884, "birefringence_at_589_nm": 2.031, "abbe_number": null, "onset_of_direct_absorption_at_1_per_μm_eV": 1.22, "onset_above_band_gap_eV": 0.05, "onset_of_direct_absorption_at_10_per_μm_eV": 1.84, "direct_absorption_at_589_nm_per_μm": 20, "efficiency_of_an_ideal_solar_cell_0.5_μm_thick_by_direct_absorption_percent": 30.2}, "ground_state": {"method": "r²SCAN+rVV10", "program": "dft", "energy_above_hull_meV_per_atom": 67, "magnetic_order": "none"}, "notes_on_the_results": {"notes": ["Every transition is moved up by 0.51 eV, which makes the least direct gap 1.20 eV, as in HSE06. The band gap in HSE06 is 1.17 eV, and without phonons nothing is absorbed between the two.", "The transition across r²SCAN+rVV10's least direct gap, at the zone-boundary point k = (1, 0, −0.5), is weak: its Kane energy 2|p|²/m is 0.39 eV, as a mean over polarisations. The first transition at that point whose mean Kane energy is 1 eV or more lies 1.29 eV higher.", "Some polarisation reaches 1 per μm at 1.20 eV, and at 1.71 eV all of them do, a spread of 0.51 eV. The first polarisation lies at 15° from a and the last at 30° from c, 80° apart.", "Up to 8 eV, the mean ε₂, smoothed, has peaks of 7.6 at 2.3 eV, 7.1 at 3.3 eV and 5.9 at 7.3 eV.", "Light of 589 nm lies above the direct gap, so the index there is the real part of a complex one, which we haven't tested and which can change fast with the wavelength. The mean index doesn't rise from 656 nm to 486, where it is 3.44 and 2.85, so it has no Abbe number.", "Sunlight (AM1.5G) offers 41.7 mA/cm² above the band gap of 1.17 eV, of which a film 500 nm thick on a mirror, with no reflection at its front, absorbs 37.7. With only the radiative loss of a perfect absorber with that gap, a film's efficiency would be 30.2%.", "The remaining notes are on the crystal's structure and ground state.", "The crystal's relaxation moved far from the starting structure.", "Another structure of this formula, one built by analogy with a form of KS₃, in space group P2_1/c, lies 55 meV per atom below the crystal.", "At its size, the gap in r²SCAN+rVV10 is typically 20 to 40% too narrow, by our tests, and can be under half the real one."]}, "run_times": {"this_property": ["HSE06 single point with band energies (8 atoms, 75 k-points, bands at 6 k-points): 49 s on 16 vCPUs (AMD EPYC).", "r²SCAN+rVV10 single point with independent-particle optics, 2 runs (8 atoms, 160 k-points): 49 s (1 k-point for the optics, 14 empty bands) and 11 min (43 empty bands) on 4 vCPUs (AMD EPYC).", "Together these used 59 vCPU-minutes."]}}